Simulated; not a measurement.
{"formula": "Ti2AuSn", "space_group": "P4/mmm", "property": "optical response and colour of a metal", "method": {"name": "r²SCAN", "program": "dft", "known_error": "In our tests on 21 metals, its reflectance near 633 nm missed the measured one by 4 percentage points in the median, but by 19 to 28 in copper, TiN and AuAl₂, and in an earlier test by 38 in VN."}, "notes": ["The spectrum is that of independent particles, without local fields or spin–orbit coupling. The free electrons' damping isn't calculated, but taken as 0.1 eV. The transitions between bands are smeared by 0.1 eV, and their lifetimes, which would smooth peaks and dips, are left out.", "A reflectance is a flat surface's at normal incidence, and the colour is that of its mirror reflection in daylight. They and ε are means over polarisations. The film is free-standing and has that mean ε, and the sunlight is AM1.5G. The sphere is far smaller than the wavelength, and a value for a range is a mean over photon energy.", "r²SCAN puts the filled d bands of Au too high, so any transitions from them begin too low, in a true metal by some tenths of an eV. These are the figures of the magnetic order that is given, and can change much with that order. The plasma energy and colour can be far off if the moments are false.", "The lowest plasmon is taken as the first energy at which ε₁ rises through zero with an ε₂ under 2, or under 5 if that zero is sharp. The strongest peak of energy loss can lie far higher. Over 8 eV ε₁ often grazes zero, so the plasmon can be many eV wide, and another zero could have counted. Its energy hasn't been tested against measurement.", "The remaining notes are on the crystal's structure and ground state.", "r²SCAN can give a metal moments that are too large, or that the real one lacks, and can choose the wrong order."], "values": {"unscreened_plasma_energy_of_free_electrons_eV": 3.17, "least_unscreened_plasma_energy_over_polarisations_eV": 1.33, "polarisation_of_plasmon_and_onset": "across c", "lowest_plasmon_eV": 14.56, "interband_onset_eV": null, "reflectance_percent": {"450 nm": 45, "550 nm": 49, "633 nm": 49, "650 nm": 49}, "permittivity_at_633_nm": {"ε1": 6.3, "ε2": 19}, "interband_ε2": {"0.5 eV": 24, "0.75 eV": 23, "1 eV": 28, "1.25 eV": 27, "1.5 eV": 23, "2 eV": 19, "3 eV": 13, "5 eV": 16}, "colour_CIELAB": {"L*": 75, "a*": 0, "b*": 4, "C*": 4}, "sunlight_absorbed_by_an_opaque_piece_percent": 49, "daylight_through_a_10_nm_film_percent": 25, "width_of_hyperbolic_range_eV": 0.0, "absorption_of_a_small_sphere_in_water_um2_per_um3": {"400 to 700 nm": 14, "700 to 1350 nm": 5.0}, "mean_interband_ε2_from_800_to_2500_nm": 26}, "structure": {"cell": {"a": 4.116, "c": 4.251}, "sites": [["Ti", "2e", 0, 0.5, 0.5], ["Au", "1a", 0, 0, 0], ["Sn", "1c", 0.5, 0.5, 0]], "relaxed_in": "r²SCAN", "starting_structure": "a calculated one from the Alexandria database"}, "ground_state": {"method": "r²SCAN", "program": "dft", "energy_above_hull_meV_per_atom": 0, "magnetic_order": "antiferromagnetic"}, "notes_on_the_results": {"notes": ["The free electrons' plasma energy is 3.17 eV (3.8 across c and 1.3 along c). The plasmon is given for light polarised across c, where the crystal conducts best. That polarisation's ε₁ first rises through zero at 0.76 eV, but with an ε₂ of 25 that is too damped to count as a plasmon. The lowest zero that is sharp, or has little loss, is the plasmon at 14.56 eV.", "Up to 8 eV, the mean ε₂ of the transitions between bands has local peaks of 29 at 1.1 eV and 16 at 5.0 eV. For light polarised across c, the ε₂ of the transitions between bands is already over 1 at 0.3 eV, the lowest energy that is looked at, so no onset is given. A clear window, in which it stays under 1 just above the plasmon, is looked for only where the plasmon lies under 5 eV.", "At 633 nm, depending on the polarisation, it reflects 48% across c and 51% along c, a contrast of 3 points.", "The absorption of a small sphere of it in water has no strong, clear peak between 0.5 and 5 eV, but rises to 31 μm² per μm³ by 5 eV. The sphere's plasmon needs ε₁ near −3.5 and a small ε₂.", "From 4.58 eV to 5.89 eV, ε₁ is negative for one polarisation and positive for another, and that is the widest of several such stretches. But to count as hyperbolic it has to be larger in size than ε₂ in both, and no such range is 0.05 eV wide. Within that stretch it comes nearest at 4.99 eV, where ε is −3.7 + 18i across c and 2.6 + 13i along c."]}, "run_times": {"this_property": ["r²SCAN single point with independent-particle optics (8 atoms, 576 k-points, 121 bands, k·p interpolation between the k-points, spin-polarised): 2.8 min on 4 vCPUs (AMD EPYC)."]}}